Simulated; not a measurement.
{"formula": "AuZnSn2", "space_group": "R3m", "property": "Mössbauer parameters", "of": {"nucleus": "119Sn"}, "method": {"name": "r²SCAN", "program": "dft", "known_error": "In our tests its isomer shifts missed 27 measured ones by 0.12 mm/s on average, and its splittings were typically a quarter off, and too large for tin(II)."}, "notes": ["The parameters are for atoms at rest. Velocities are for the γ ray of 23.87 keV. The splitting has the sign of eQVzz, for the excited level's tabulated quadrupole moment Q of −132 mb (Stone, IAEA, INDC(NDS)-0833, 2021). A site's number counts its element's sites in the structure's order.", "The isomer shift is against CaSnO₃ or SnO₂, from the density at the nucleus by a straight line that is fitted to the measured shifts of 27 sites. How well it ranks similar crystals hasn't been tested.", "Spin–orbit coupling is left out, which can move the gradients at and beside Au and Sn. In our tests it moved some heavy elements' by next to nothing, and Bi's in Bi₂Se₃ by over half.", "The remaining notes are on the crystal's structure and ground state.", "r²SCAN puts grey tin, the reference for Sn, about 0.1 eV per atom too far below white tin, the metal (against the real difference in Mehl et al., arXiv:2010.07168). So a metal's formation energy can be about 0.1 eV too high for each Sn atom, as our fit to measured intermetallics also finds, with a wide scatter. That changes its energy above the hull only where elemental Sn is a competing phase."], "values": {"sites": {"Sn1": {"isomer_shift_mm_per_s": 2.74, "quadrupole_splitting_mm_per_s": -0.37, "Vzz_1e21_V_per_m2": 4.41, "asymmetry": 0.04, "Vzz_axis": "along c"}, "Sn2": {"isomer_shift_mm_per_s": 2.63, "quadrupole_splitting_mm_per_s": -0.08, "Vzz_1e21_V_per_m2": 1.0, "asymmetry": 0.12, "Vzz_axis": "along c"}}, "mean_isomer_shift_mm_per_s": 2.68}, "structure": {"cell": {"a": 4.23, "c": 17.775}, "sites": [["Au", "3a", 0, 0, 0], ["Zn", "3a", 0, 0, 0.2849], ["Sn", "3a", 0, 0, 0.5408], ["Sn", "3a", 0, 0, 0.7474]], "relaxed_in": "r²SCAN", "starting_structure": "a calculated one from the Alexandria database"}, "ground_state": {"method": "r²SCAN", "program": "dft", "energy_above_hull_meV_per_atom": 144, "magnetic_order": "none"}, "notes_on_the_results": {"notes": ["By Löwdin's projections, Sn1's valence shell holds 1.77 s and 2.76 p electrons, of which the p orbital along the axis of Vzz holds 0.85 electrons, and the two across it 0.95 each on average; Sn2's valence shell holds 1.73 s and 2.60 p electrons, of which the p orbital along the axis of Vzz holds 0.85 electrons, and the two across it 0.88 each on average. These counts move charge from anions to cations, so they compare only between sites with like neighbours, and to about 0.03 electron. In our tests an imbalance of under 0.2 electron followed the gradient poorly. In a few test crystals an s electron was worth about +3.6 mm/s of shift, and a p electron −0.4.", "The remaining notes are on the crystal's structure and ground state.", "The crystal's relaxation began in space group Cm with 4 atoms in the primitive cell, and ended within 0.03 Å of the higher symmetry of space group R3m."]}, "run_times": {"this_property": ["r²SCAN single point with electric field gradients, 2 runs (4 atoms): 36 s (4,332 k-points) and 2.6 min (11,664 k-points) on 16 vCPUs (Intel Xeon).", "r²SCAN single point (4 atoms, 2,304 k-points): 20 s on 16 vCPUs (AMD EPYC).", "Together these used 57 vCPU-minutes."]}}